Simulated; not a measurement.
{"formula": "MgMnSi2O6", "space_group": "Pbca", "property": "magnetic ground state among collinear orders", "method": {"name": "r²SCAN+U (U = 1.7 eV on Mn)", "program": "dft", "known_error": "On oxides and halides with a U in our tests, it told rightly whether a magnet has a net moment or is an antiferromagnet in 158 of 184, missed measured ordered moments by 0.3 μB on average, and gave an order to 10 of 11 that really have none. Its competing phases and elements may have used any of our builds. Put on one zero, their energies agreed within 0.13 meV per atom in nine of ten, but about one magnetic run in fifty ended in another state."}, "notes": ["The moments are spins alone, and a site's is that within a sphere whose radius is about 0.4 of its atom's shortest bond.", "In our tests on oxides of divalent Mn or Ni, the gap in r²SCAN with a U was mostly too narrow, by up to 1.8 eV."], "caution": "Some of these results are doubtful; see the notes after them.", "values": {"magnetic_order": "antiferromagnetic", "kind_of_order_is_decided_in_this_method": false, "net_moment_μB_per_formula_unit": 0.0, "site_moments_μB": {"Mn": [4.17, -4.17]}, "list_of_orders": [{"order": "the ground state's order (spins opposed in all of the Mn–Mn pairs at 4.72 Å, all at 4.87 Å and all at 5.39 Å)", "energy_meV_per_magnetic_atom": -1.6}, {"order": "spins opposed in 3/4 of the Mn–Mn pairs at 4.72 Å, 3/4 at 4.87 Å and 3/4 at 5.39 Å", "energy_meV_per_magnetic_atom": -1.2}, {"order": "spins opposed in none of the Mn–Mn pairs at 4.72 Å, all at 4.87 Å and all at 5.39 Å", "energy_meV_per_magnetic_atom": -1.1}, {"order": "spins opposed in half of the Mn–Mn pairs at 4.72 Å, all at 4.87 Å and half at 5.39 Å", "energy_meV_per_magnetic_atom": -1.1}, {"order": "parallel spins", "energy_meV_per_magnetic_atom": 0}]}, "structure": {"cell": {"a": 5.263, "b": 18.434, "c": 8.908}, "sites": [["Mg", "8c", 0.1215, 0.1249, 0.1547], ["Mn", "8c", 0.1241, 0.1228, 0.5199], ["Si", "8c", 0.0491, 0.7291, 0.6592], ["Si", "8c", 0.208, 0.0243, 0.8379], ["O", "8c", 0.0472, 0.6833, 0.1636], ["O", "8c", 0.05, 0.6908, 0.4984], ["O", "8c", 0.0803, 0.5523, 0.7111], ["O", "8c", 0.1823, 0.1981, 0.734], ["O", "8c", 0.2059, 0.5635, 0.3367], ["O", "8c", 0.211, 0.5632, 0.991]], "relaxed_in": "r²SCAN+U (U = 1.7 eV on Mn)", "starting_structure": "a calculated one from the Materials Project"}, "ground_state": {"method": "r²SCAN+U", "program": "dft", "energy_above_hull_meV_per_atom": 0}, "notes_on_the_results": {"notes": ["By their coarse meshes of k-points, the list's energies can be several meV off.", "The magnetic order is undecided, since the lowest states are too close to rank with confidence. One of them has a net moment of 1.3 μB per formula unit, and the values are for another. Spins are opposed in all of the Mn–Mn pairs at 4.72 Å and in all at 4.87 Å. The spins form (100) layers 1.3 Å apart, two up and two down.", "This is the lowest state found from 30 collinear starts. The list's distances and energies, per Mn, are from rougher runs with fewer k-points, on the structure relaxed from parallel spins. With the full k-points, and relaxed only where that promised a gain, this state lies 1.6 meV per Mn below parallel spins. Relaxing this order promised next to no gain, so its structure is the one to which the parallel start relaxed. The gap depends on the order: in r²SCAN+U and on the same k-points, another state, with a net moment of 1.3 μB per formula unit, has a gap that is 0.15 eV narrower. In the rougher runs, an opposed order at −1.6 meV per Mn has a gap in r²SCAN+U that is 0.35 eV wider than parallel spins'. The list leaves out further states, from −1.1 up."]}}